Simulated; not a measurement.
{"formula": "C16H14N2O4Pb", "space_group": "C2/c", "property": "spin–orbit splittings at the band edges", "method": {"name": "r²SCAN with spin–orbit coupling", "program": "dft", "known_error": "In our tests on 11 semiconductors with no atom heavier than tellurium, r²SCAN's split-off energies were typically 5% under the measured ones (in Carrier and Wei, arXiv:cond-mat/0403409), while its gaps are usually too narrow, and its spin splittings have had only one test against measurement (Sakano et al., arXiv:1205.3005)."}, "notes": ["The bands, and so the gap, were made self-consistent with spin–orbit coupling, with no atom moved.", "The crystal has an inversion, which with time reversal keeps every level twofold, so no band's spins are split.", "Coordinates of k are in the reciprocal axes of the conventional cell.", "The remaining notes are on the crystal's structure and ground state.", "The gap in r²SCAN+rVV10 is typically 20 to 30% too narrow, by our tests."], "structure": {"cell": {"a": 10.88, "b": 20.422, "c": 6.92, "beta": 106.18}, "sites": [["N", "8f", 0.068, 0.1575, 0.4486], ["H", "8f", 0.0675, 0.3811, 0.427], ["H", "8f", 0.0841, 0.4105, 0.897], ["H", "8f", 0.0824, 0.5022, 0.4159], ["H", "8f", 0.1539, 0.109, 0.71], ["H", "8f", 0.1779, 0.3194, 0.7371], ["H", "8f", 0.1574, 0.4501, 0.1284], ["H", "8f", 0.2242, 0.2091, 0.9093], ["Pb", "4e", 0, 0.0538, 0.25], ["C", "8f", 0.0361, 0.3356, 0.3476], ["C", "8f", 0.0359, 0.2154, 0.3544], ["C", "8f", 0.0724, 0.2758, 0.4546], ["C", "8f", 0.1317, 0.1568, 0.6415], ["C", "8f", 0.1439, 0.2738, 0.6586], ["C", "8f", 0.1381, 0.4535, 0.9649], ["C", "8f", 0.1715, 0.214, 0.7525], ["C", "8f", 0.2349, 0.0428, 0.083], ["O", "8f", 0.1805, 0.0125, 0.5698], ["O", "8f", 0.1888, 0.0951, 0.1304]], "relaxed_in": "r²SCAN+rVV10", "starting_structure": "a measured one from the Crystallography Open Database"}, "values": {"r²SCAN_gap_without_the_coupling_eV": 2.31, "r²SCAN_gap_with_the_coupling_eV": 2.27, "valence_top_at": "near k = (0.42, 0.08, −0.02)", "conduction_bottom_at": "near k = (0.5, 0, −0.5)", "valence_spin_splitting_meV": 0, "valence_spin_splitting_coefficient_α_eV_Å": 0, "conduction_spin_splitting_meV": 0, "conduction_spin_splitting_coefficient_α_eV_Å": 0}, "ground_state": {"method": "r²SCAN+rVV10", "program": "dft", "energy_above_hull_meV_per_atom": 151, "magnetic_order": "none"}, "notes_on_the_results": {"notes": ["Without the coupling, the conduction edge at the zone-boundary point k = (0.5, 0.5, −0.5) has three levels within 169 meV. With it, the second pair of levels there lies 127 meV higher than the first, and the third 172 meV higher. The closest fit to one threefold level has a split-off energy of 28 meV. That doesn't count as a value, since unrelated levels can fit so small an energy by chance.", "Without the coupling, the valence edge isn't a threefold level that lies clear of the other bands, so it gets no split-off energy.", "The remaining notes are on the crystal's structure and ground state.", "Its volume ends 7% smaller and its cell's c ends 7% shorter than in the measured structure from which it began. The calculation leaves out thermal and zero-point expansion."]}, "run_times": {"this_property": ["r²SCAN single point, 2 runs (74 atoms): 9 s (16 k-points) and 27 s (60 k-points) on 16 vCPUs (AMD EPYC).", "r²SCAN single point with band energies, 2 runs (74 atoms, 16 k-points): 24 s (bands at 52 k-points) and 32 s (bands at 58 k-points) on 16 vCPUs (AMD EPYC).", "r²SCAN+SOC single point with band energies (74 atoms, 16 k-points, with a search for the band edges over many further k-points): 39 s on 16 vCPUs (AMD EPYC).", "Together these used 35 vCPU-minutes."]}}